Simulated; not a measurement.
{"formula": "InSbSe", "space_group": "Cm", "property": "point defect", "of": {"defect": "In vacancy", "site": ["In", "2a", 0, 0, 0]}, "method": {"name": "r²SCAN+rVV10 supercell at one k-point, searched from several starting structures in PBEsol, corrected for its size, and set against HSE06's band edges", "program": "VASP 6.6.1, with our DFT code for the band edges and the permittivity, and pydefect 0.10.1 for the correction"}, "notes": ["Charges from +3 to −1 were calculated, in a supercell of 48 atoms whose images lie 10.6 Å apart. There, at one mean-value k-point, away from Γ, VASP relaxed 16 defect structures with PBEsol, and then, with r²SCAN+rVV10, the best at each charge that the defect held. A relaxation stops, often at its first step in the second functional, once it is predicted to gain under 4 meV more in the first or 8 meV in the second, and that gain is counted. One that runs out of steps may have up to 50 meV left. The size correction (after Kumagai and Oba) uses a static permittivity of 8.2 to 11.4 by axis. Of two sites it is on the one that is lowest at a charge of +1, by 0.11 eV in PBEsol. Its other charges were started only there, and on another site its levels may differ.", "Only the nearest neighbours are listed, so longer bonds may be left out.", "The remaining notes are on the crystal's structure and ground state.", "The gap in r²SCAN+rVV10 is typically 20 to 30% too narrow, by our tests."], "caution": "Some of these results are doubtful; see the notes after them.", "values": {"stable_charges": null, "transition_levels": null, "formation_energy_with_fermi_level_at_valence_band_top_eV": null, "formation_energy_with_fermi_level_in_mid_gap_eV": null}, "structure": {"cell": {"a": 15.952, "b": 4.063, "c": 6.801, "beta": 114.14}, "sites": [["In", "2a", 0, 0, 0], ["In", "2a", 0.4903, 0, 0.4518], ["Sb", "2a", 0.1882, 0, 0.2714], ["Sb", "2a", 0.6816, 0, 0.5589], ["Se", "2a", 0.4206, 0, 0.7426], ["Se", "2a", 0.8943, 0, 0.2162]], "relaxed_in": "r²SCAN+rVV10", "starting_structure": "a calculated one from the Alexandria database"}, "ground_state": {"method": "r²SCAN+rVV10", "program": "our DFT code", "energy_above_hull_meV_per_atom": 29, "magnetic_order": "none"}, "notes_on_the_results": {"notes": ["The band edges are HSE06's, by our DFT code, 1.5 eV apart. Aligned by the mean electrostatic potential, HSE06's valence-band top lies 0.16 eV below r²SCAN+rVV10's, and its conduction-band bottom 0.15 eV above r²SCAN+rVV10's, whose gap is 1.20 eV with the supercell's settings. These values leave out spin–orbit coupling, which narrows the ground state's gap by 0.05 eV. Unless it is said below, a deep level stays put while those edges move, so its depth changes by that edge's shift.", "The defect's levels aren't settled, since at a charge of +3 the whole cell rearranged. Started from the same rearrangement, the perfect supercell gains nothing that matters in PBEsol, so the rearrangement is the defect's own, and reaches too far for this cell.", "The study goes on without counting those runs of the defect, so none of the numbers below is settled. That leaves no calculated state at a charge of +3, though one there may be stable. It may lie far lower, so any formation energy below may be far too high, and any charge beyond those that were calculated is a guess. As the Fermi level rises through the gap, the defect's charge goes from 0 to −1. (0/−1) lies 0.40 eV above the valence-band top and 1.11 eV below the conduction-band bottom.", "At a charge of 0, with one unpaired electron and 79% of the atoms' spin on two Se and three Sb, one Sb atom nearby moves 1.9 Å towards the site, and then has 3 Se at 2.63 to 3.01 Å and 2 Sb at 3.04 Å. At a charge of −1, one Sb atom nearby moves 1.6 Å towards the site, and then has 1 Se at 2.67 Å and 2 Sb at 2.97 Å.", "Formation energy, not settled: 1.47 eV with the Fermi level in mid-gap (1.82 eV at the valence-band top and 0.71 eV at the conduction-band bottom), under the conditions of growth that favour the defect most, with a chemical potential, counted from the element at 0 K, of −0.58 eV for In, in equilibrium with solid InSe from the Materials Project and solid In₂Se₃ from the Materials Project. Under the conditions that favour it least, it costs 0.18 eV more. These energies put the crystal 29 meV per atom above its competing phases of other formulas, which is within the functional's error, so it is taken as level with them, which narrows the chemical potentials' range or fixes them.", "At a charge of 0 the defect can capture an electron from the conduction-band bottom, which frees 1.11 eV. Its luminescence isn't settled, since its levels aren't, so these numbers are only for information. The atoms then move, by 6.1 amu^½ Å in mass-weighted distance, and give 0.33 eV to phonons, so the emission peaks at 0.78 eV. Of that relaxation, 0.06 eV is the correction for the cell's size, mostly for the ions' polarisation beyond it. The motion and its forces are only those within the cell. By the forces that set off that motion, the phonons' mean energy is 12 meV, and so the Huang–Rhys factor is 26. That makes the band 0.15 eV wide at half its height in the cold, and 0.31 eV at 300 K. The two states' parabolas cross 0.47 eV up, which is the classical barrier to capture without light. Any error in HSE06's gap passes into these energies.", "At a charge of +3 at least one starting structure didn't settle, or rearranged the whole cell, and is left out.", "These further numbers aren't settled. A state at a charge of +3 isn't counted, since the whole cell rearranged. If it is counted, then by r²SCAN+rVV10's own states, at +3, +1, 0 and −1, the uncounted state at a charge of +3 misses being stable by 0.45 eV."], "on_the_method": {"known_error": "This sort of defect wasn't checked systematically, but donors' levels deeper than 0.1 eV were 0.4 eV from measured ones on average, and anion vacancies' 0.6 eV; formation energies were 0.5 eV off for Schottky and Frenkel pairs, nearly all in halides, and a like calculation of neutral oxygen vacancies was 0.8 eV off."}}, "run_times": {"this_property": ["Our DFT code, r²SCAN single point, 2 runs (6 atoms): 10 s (48 k-points) and 21 s (192 k-points) on 4 vCPUs (AMD EPYC).", "Our DFT code, r²SCAN single point with band energies, 3 runs (6 atoms, 48 k-points): from 8 s (bands at 17 k-points) to 13 s (bands at 91 k-points) on 4 vCPUs (AMD EPYC), summing to 30 s.", "Our DFT code, HSE06 single point with band energies (6 atoms, 80 k-points, bands at 6 k-points): 2.9 min on 16 vCPUs (AMD EPYC).", "Our DFT code, r²SCAN single point with band energies (6 atoms, 135 k-points, bands at 4 k-points): 12 s on 4 vCPUs (AMD EPYC).", "Our DFT code, r²SCAN DFPT Γ-point phonons, permittivity and Born charges with their ground state (6 atoms, 80 k-points, 280-point k-mesh for the density and further k-points of its own for the field's response): 49 s on 16 vCPUs (AMD EPYC).", "pydefect, finite-size charge corrections, 19 runs: 2 to 3 s each on 4 vCPUs, summing to 40 s.", "Its runs, timed or not, include those on the perfect crystal, and any on an element, but not those behind its hull of competing phases."]}}